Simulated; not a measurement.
{"formula": "Ni14AlGe", "space_group": "P4/mmm", "property": "plasma frequency and Fermi velocity", "method": {"name": "r²SCAN", "program": "The DFT code and BoltzTraP2 26.3.1", "known_error": "In our tests on 28 metals, its plasma frequencies missed the measured ones by 13% in the median and were mostly too high, most of all in the magnets Fe and FeSn, at 1.7 and 2.6 times the measured."}, "notes": ["BoltzTraP2 interpolated the bands from 1869 irreducible k-points. The sums over the Fermi surface are at 300 K, without spin–orbit coupling. The plasma frequency is Drude's, unscreened. All electrons are taken to have one mean free path λ, which isn't calculated. Correlations that make electrons heavier are left out.", "These are the figures of the magnetic order that is given, and can change much with that order.", "The remaining notes are on the crystal's structure and ground state.", "r²SCAN can give a metal moments that are too large, or that the real one lacks, and can choose the wrong order."], "structure": {"cell": {"a": 4.969, "c": 6.995}, "sites": [["Ni", "1a", 0, 0, 0], ["Ni", "1c", 0.5, 0.5, 0], ["Ni", "2e", 0, 0.5, 0.5], ["Ni", "2f", 0, 0.5, 0], ["Ni", "8r", 0.25, 0.25, 0.2452], ["Al", "1b", 0, 0, 0.5], ["Ge", "1d", 0.5, 0.5, 0.5]], "relaxed_in": "r²SCAN", "starting_structure": "a calculated one from the Alexandria database"}, "values": {"plasma_frequency_eV": 4.12, "rms_fermi_velocity_1e5_m_per_s": 2.48, "resistivity_times_mean_free_path_1e-16_ohm_m2": 10.2, "lowest_plasma_frequency_eV": 3.71, "highest_plasma_frequency_eV": 4.32, "resistivity_times_mean_free_path_along_best_axis_1e-16_ohm_m2": 9.58, "resistivity_times_mean_free_path_along_worst_axis_1e-16_ohm_m2": 11.7, "spin_polarisation_of_current_percent": 46}, "ground_state": {"method": "r²SCAN", "program": "dft", "energy_above_hull_meV_per_atom": 31, "magnetic_order": "ferromagnetic"}, "notes_on_the_results": {"notes": ["The plasma frequency is 4.32 eV in the ab plane and 3.71 along c, with a root mean square of 4.12.", "The resistivity times λ is 9.58 × 10⁻¹⁶ Ω m² in the ab plane and 11.7 along c, with a harmonic mean of 10.2.", "The mean plasma frequency is 3.52 eV for the majority spin and 2.14 eV for the minority spin, which add in squares. In these sums the two spins have 0.14 and 1.00 states per eV and atom, with root-mean-square velocities of 5.96 and 1.38 × 10⁵ m/s. With one relaxation time, the current's spin polarisation is 46%, in favour of the majority spin."]}, "run_times": {"this_property": ["r²SCAN single point with band energies, 21 runs (16 atoms, 1,200 k-points, spin-polarised): from 51 s (bands at 60 k-points) to 2.4 min (bands at 267 k-points) on 16 vCPUs (Intel Xeon), summing to 32 min.", "BoltzTraP2, band interpolation and Boltzmann transport, 5 runs (16 atoms): from 7 s (24 bands, 60 irreducible k-points) to 57 s (26 bands, 1,869 irreducible k-points) on 4 vCPUs (AMD EPYC), summing to 1.9 min.", "Together these used 8.7 vCPU-hours."]}}